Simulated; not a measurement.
{"formula": "GdRuO4", "space_group": "P-1", "property": "lattice thermal conductivity", "of": {"temperature_K": 300}, "method": {"name": "the phonons' Boltzmann equation with three-phonon, four-phonon and isotope scattering but none by spins, and wave-like tunnelling between branches, on forces from r²SCAN", "program": "The DFT code, phono3py 4.13 and FourPhonon 1.3, with our own scripts for the force constants", "known_error": "In our test of r²SCAN near 300 K on 44 crystals that are bonded in three dimensions, it lay typically 13% above single crystals' measured values and 50% above polycrystals', and one in ten was off by a factor of 2. None of those was a metal or a magnet, or held hydrogen."}, "notes": ["The crystal is taken as perfectly ordered, and any mixing of its elements on one kind of site, as in a solid solution, would usually lower the conductivity, and greatly if their masses differ widely.", "The conductivity is a mean over directions, for the perfect lattice as it is at 0 K, whether or not that survives to this temperature.", "The force constants were fitted to the forces in 142 randomly displaced supercells, with Born charges found by perturbation theory with PBEsol+U, on the crystal as relaxed in that, with a U of 3.5 eV on Ru.", "The strongest bonds set the cubic forces' share, which says little of a loosely held atom.", "The carriers' medians are weighted by the heat that each mode carries, and that of the free path needn't be the product of the other two. These medians follow whichever modes still carry the heat, so more scattering can raise them.", "The carriers' speed along a direction is only its part that way, and the figures that name no direction are of the mean.", "Branches are counted from the lowest at each wavevector.", "The phonons' mesh has 225 wavevectors, and a listed mode's share of the heat is that of all its equivalent wavevectors together. The modes nearest Γ also stand for the longer waves that the mesh misses, so their shares, and those of the lowest frequencies, depend on the mesh.", "Tunnelling between branches is in the conductivity, and is left out of the shares of the heat and of the medians.", "An element's sites are numbered in the order in which the structure lists them.", "The heat capacity and the diffusivity too are the vibrations' alone.", "Wavevectors q are in the reciprocal axes of the conventional cell.", "The remaining notes are on the crystal's structure and ground state.", "r²SCAN can choose the wrong magnetic order, or give one to a crystal that really has none."], "caution": "The crystal's structure or ground state is in some doubt; see the notes after the results.", "structure": {"cell": {"a": 5.374, "b": 7.442, "c": 7.483, "alpha": 79.84, "beta": 87.45, "gamma": 89.53}, "sites": [["Gd", "2i", 0.2023, 0.4014, 0.3244], ["Gd", "2i", 0.2665, 0.8954, 0.3617], ["Ru", "2i", 0.2398, 0.2979, 0.834], ["Ru", "2i", 0.2814, 0.8019, 0.836], ["O", "2i", 0.0232, 0.8759, 0.67], ["O", "2i", 0.0425, 0.3269, 0.6136], ["O", "2i", 0.0871, 0.799, 0.0557], ["O", "2i", 0.1577, 0.5535, 0.8343], ["O", "2i", 0.3694, 0.0532, 0.8273], ["O", "2i", 0.3998, 0.2929, 0.0608], ["O", "2i", 0.4733, 0.629, 0.3095], ["O", "2i", 0.4988, 0.1771, 0.3889]], "relaxed_in": "r²SCAN", "starting_structure": "a guess, made by putting other elements into another crystal's structure, and relaxing or resizing it with learned potentials"}, "values": {"conductivity_W_per_m_K": 3.7, "conductivity_by_axis_W_per_m_K": {"a": 4.2, "b": 4.7, "c": 2.2}, "isotopically_pure_conductivity_W_per_m_K": 3.7, "conductivity_in_100_nm_grains_W_per_m_K": 2.7, "conductivity_by_axis_within_one_100_nm_grain_W_per_m_K": {"a": 3.0, "b": 3.4, "c": 1.7}, "frequency_below_which_heat_is_carried_in_100_nm_grains_cm-1": {"50%": 70, "90%": 238}, "percent_of_heat_by_the_lowest_three_branches_in_100_nm_grains": 55, "lattice_thermal_diffusivity_mm2_per_s": 1.4, "isochoric_heat_capacity_MJ_per_m3_K": 2.63, "heat_carriers": {"median_free_path_nm": 30, "median_speed_km_per_s": 2.7, "median_lifetime_ps": 10, "percent_of_heat_capacity_that_carries_half_the_heat": 0.49}, "heat_carriers_along_the_best_direction": {"median_speed_km_per_s": 2.2, "median_lifetime_ps": 9.6, "percent_of_heat_capacity_that_carries_half_the_heat": 0.32}, "heat_carriers_along_the_worst_direction": {"median_speed_km_per_s": 1.6, "median_lifetime_ps": 9.2, "percent_of_heat_capacity_that_carries_half_the_heat": 0.28}, "frequency_below_which_heat_is_carried_cm-1": {"50%": 56, "90%": 195}, "percent_of_heat_by_frequency_cm-1": {"0 to 50": 44, "50 to 100": 31, "100 to 150": 10, "150 to 200": 5, "200 to 250": 3, "250 to 300": 1, "300 to 350": 1, "over 350": 4}, "percent_of_heat_by_branch": {"1": 18, "2": 31, "3": 18, "4": 5, "5": 2, "6": 1, "7 to 72": 25}, "modes_that_carry_the_most_heat": [{"branch": 3, "at": "q = (1/9, 0, 0)", "equivalent_wavevectors": 2, "frequency_cm-1": 45, "speed_km_per_s": 6.3, "lifetime_ps": 28, "percent_of_heat": 5.9}, {"branch": 3, "at": "q = (0, 1/5, 0)", "equivalent_wavevectors": 2, "frequency_cm-1": 58, "speed_km_per_s": 5.8, "lifetime_ps": 19, "percent_of_heat": 4.9}, {"branch": 2, "at": "q = (1/9, 0, 0)", "equivalent_wavevectors": 2, "frequency_cm-1": 25, "speed_km_per_s": 3.6, "lifetime_ps": 64, "percent_of_heat": 4.5}, {"branch": 2, "at": "q = (0, 1/5, 0)", "equivalent_wavevectors": 2, "frequency_cm-1": 34, "speed_km_per_s": 3.6, "lifetime_ps": 39, "percent_of_heat": 3.9}, {"branch": 2, "at": "q = (0, 0, 1/5)", "equivalent_wavevectors": 2, "frequency_cm-1": 26, "speed_km_per_s": 2.7, "lifetime_ps": 48, "percent_of_heat": 2.8}, {"branch": 1, "at": "q = (0, 1/5, 0)", "equivalent_wavevectors": 2, "frequency_cm-1": 24, "speed_km_per_s": 2.7, "lifetime_ps": 47, "percent_of_heat": 2.6}, {"branch": 3, "at": "q = (0, 0, 1/5)", "equivalent_wavevectors": 2, "frequency_cm-1": 48, "speed_km_per_s": 5.0, "lifetime_ps": 13, "percent_of_heat": 2.4}, {"branch": 2, "at": "q = (1/9, −1/5, 0)", "equivalent_wavevectors": 2, "frequency_cm-1": 40, "speed_km_per_s": 3.1, "lifetime_ps": 32, "percent_of_heat": 1.9}], "heat_capacity_weighted_anharmonic_linewidth_percent_of_frequency": 2.2, "cubic_forces_at_classical_thermal_displacements_percent_of_harmonic": 15, "four_phonon_percent_of_heat_carrying_phonons_scattering": 8, "tunnelling_percent_of_conductivity": 13}, "ground_state": {"method": "r²SCAN", "program": "dft", "energy_above_hull_meV_per_atom": 0, "magnetic_order": "ferrimagnetic"}, "notes_on_the_results": {"notes": ["The forces are those of the ferrimagnetic state that was calculated, at 0 K. Its spins then have less symmetry than the crystal, so the fit averages the force constants over their domains, and misses the harmonic forces by 0.7%. Heat that the spins carry is left out, and so is their scattering of phonons. That scattering would lower the lattice's part, above all where the spins are disordered. In our test at 300 K, MnF₂, MnO and MnTe, and NiO and Fe₂O₃ with a U, came out at 0.7 to 1.4 times their measured conductivities, but Cr₂O₃ at 3.4 times.", "The conductivity would be 8% higher without four-phonon scattering, and 1% lower in the relaxation-time approximation.", "Our own correction for the longest sound waves, which phono3py's mesh samples poorly, gives 16% of the conductivity.", "The grains' walls are taken to scatter every phonon. The conductivity in grains includes 0.48 W/(m K) of tunnelling, which was calculated again with the walls' scattering added to the modes' widths. The values by axis within one grain include tunnelling.", "Tunnelling isn't calculated again for the mean values without four-phonon scattering and with one isotope of each element, but is held at 0.47 W/(m K).", "By the fitted force constants, the lowest optical mode at Γ is 72 cm⁻¹, with 81% of its kinetic energy on Gd (43% on Gd2 and 39% on Gd1) and 12% on Ru; and the lowest mode of the waves that double the cell, at q = (0, 0, 1/2), is 38 cm⁻¹, moving the atoms mostly along a, with 47% of its kinetic energy on Gd (28% on Gd1 and 19% on Gd2), 35% on Ru (17% on Ru2 and 17% on Ru1) and 18% on O. Under 40 cm⁻¹ the fit can be off by tens of cm⁻¹, and can hide a weak instability. A mode can be low because its atoms are heavy, so these shares needn't show which atom is held most loosely.", "A separate calculation of its harmonic spectrum, by frozen waves, found no imaginary mode at its own wavevectors.", "The remaining notes are on the crystal's structure and ground state.", "The crystal's relaxation began in space group P2_1/c with 24 atoms in the primitive cell, and didn't keep that symmetry.", "Without a U, the gap in r²SCAN of a compound with moments on an open d shell can be several times too narrow.", "The ground state leaves out spin–orbit coupling, which is strong on Ru, and can change or remove the moments, and with them the order and any gap."]}, "run_times": {"this_property": ["Drawing of randomly displaced supercells: 6 s on 4 vCPUs (Intel Xeon).", "r²SCAN single point, 146 runs (spin-polarised): from 32 s (72 atoms, 2×2×2 k-mesh) to 4.1 min (120 atoms, 12 k-points) on 16 vCPUs, summing to 3.1 h.", "PBEsol+U single point, 3 runs (24 atoms, spin-polarised): from 21 s (36 k-points) to 84 s (192 k-points) on 16 vCPUs (AMD EPYC), summing to 2.9 min.", "PBEsol+U relaxation (24 atoms, 64 k-points, spin-polarised, 6 steps): 52 s on 16 vCPUs (AMD EPYC).", "PBEsol+U single point with band energies, 3 runs (24 atoms, 140 k-points, spin-polarised): from 58 s (bands at 15 k-points) to 2.3 min (bands at 245 k-points) on 16 vCPUs (AMD EPYC), summing to 4.3 min.", "PBEsol+U DFPT permittivity and Born charges with their ground state (24 atoms, 90 k-points, 480-point k-mesh for the field's response in a reduced basis, spin-polarised): 12 min on 32 vCPUs (Intel Xeon).", "phono3py and FourPhonon, phonon Boltzmann transport with three-phonon scattering and randomly sampled four-phonon processes, after a fit of force constants to given forces (24 atoms, 225 three-phonon q-points): 23 min on 16 vCPUs (AMD EPYC).", "Together these used 65 vCPU-hours."]}}